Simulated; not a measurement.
{"formula": "Ba3CrNp2O9", "space_group": "P-3m1", "property": "band gap", "method": {"name": "HSE06, without phonons or spin–orbit coupling", "program": "dft", "known_error": "We have no test on such magnets, and in our tests on four magnetic dioxides of actinides HSE06 missed the measured gap by 0.3 eV on average."}, "notes": ["The least direct gap is taken within one spin.", "Whether the gap is direct is judged in the zone of the magnetic cell, which is twice as large as the crystal's primitive cell and folds its bands.", "HSE06 can hold up moments and open a false gap in a compound that is really a metal, as many with one d electron or a mixed valence are.", "HSE06 with spin–orbit coupling isn't set up here for magnets.", "Spin–orbit coupling, which is left out, splits a partly filled f shell, and may change this gap markedly.", "The remaining notes are on the crystal's structure and ground state.", "A partly filled 5f shell has several states in r²SCAN, and a calculation can end in one that is up to 0.1 eV per atom above the lowest, with another gap and another ranking of the magnetic orders.", "The ground state's moments on neptunium are the spins alone, without the orbital moments that spin–orbit coupling brings. The real moments on neptunium, and their order, may be quite different, or they may vanish.", "r²SCAN puts the filled 5f levels of neptunium too high and the empty ones too low, so the real gap may be much wider than r²SCAN's, as it was by 1.5 to 2 eV in our tests of three dioxides.", "The ground state's two gaps alone don't show whether spin–orbit coupling has inverted the bands.", "r²SCAN can choose the wrong magnetic order, or give one to a crystal that really has none."], "caution": "The crystal's structure or ground state is in some doubt; see the notes after the results.", "structure": {"cell": {"a": 5.983, "c": 7.373}, "sites": [["Ba", "1a", 0, 0, 0], ["Ba", "2d", "1/3", "2/3", 0.3402], ["Cr", "1b", 0, 0, 0.5], ["Np", "2d", "1/3", "2/3", 0.8159], ["O", "3e", 0.5, 0, 0], ["O", "6i", 0.1593, 0.8407, 0.6573]], "relaxed_in": "r²SCAN", "starting_structure": "a calculated one from the Alexandria database"}, "values": {"band_gap_eV": 2.05, "gap_type": "indirect", "least_direct_gap_eV": 2.1, "band_gap_with_spin_orbit_eV": null}, "ground_state": {"method": "r²SCAN", "program": "dft", "energy_above_hull_meV_per_atom": 4, "band_gap_eV": 0.53, "band_gap_with_spin_orbit_eV": 0.38, "magnetic_order": "ferrimagnetic", "kind_of_order_is_decided_in_this_method": false}, "notes_on_the_results": {"notes": ["Both edges belong to the majority spin.", "The remaining notes are on the crystal's structure and ground state.", "Relaxing the crystal in its magnetic order failed or led to another order, so its structure is not its own minimum.", "A distortion to a lower symmetry strains the crystal by up to 0.4% and shifts atoms by up to 0.09 Å, which is averaged out in the structure that is given.", "A run with spin–orbit coupling can settle in several states, so it was started both afresh and from the saved density of a run without the coupling. The start from the density gives the values with the coupling, since it ended 29 meV per Np atom below the fresh start, which had a gap of 0.36 eV. The run without the coupling on the same k-mesh was started from the saved density too, since a fresh one doesn't reliably find the ground state. These starts can't rule out a still lower state. Each run that read the density was on the DFT code, and its time includes a repeat of the run that saved it.", "The magnetic order is undecided, since the states that were compared may fill their orbitals differently."]}, "run_times": {"this_property": ["HSE06 single point with band energies (30 atoms, 18 k-points, bands at 6 k-points, spin-polarised): 13 min on 16 vCPUs (AMD EPYC).", "PBEsol+U single point, 2 runs (30 atoms, 8 k-points, spin-polarised): 40 to 87 s each on 4 vCPUs (Intel Xeon).", "PBEsol+U search for the lowest filling of the orbitals (30 atoms, 8 k-points, spin-polarised, light settings): 9.8 min on 4 vCPUs (Intel Xeon).", "HSE06 single point with band energies, with its SCF unconverged, 2 runs (30 atoms, 18 k-points, bands at 6 k-points, spin-polarised): 6.9 to 14 min each on 16 vCPUs (Intel Xeon).", "Together these used 9.7 vCPU-hours."]}}